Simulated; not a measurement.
{"formula": "Tl2CdP2O7", "space_group": "C2/c", "property": "orbital make-up of the electronic states", "method": {"name": "r²SCAN, with Löwdin's projections of the states", "program": "our DFT code", "known_error": "In our tests on 61 crystals, our DFT code and VASP agreed within 0.05 eV on a centre and 1 point on a share nine times in ten, but another choice of orbitals often changes a share by 10 to 60% of itself, and typically moves a centre by 0.1 eV, or by 0.3 for an early metal's d and 0.7 for a metal's p."}, "notes": ["Our DFT code projects the states on free atoms' orbitals, made orthogonal by Löwdin's method, and our own script averages over energy, so counts and shares are approximate.", "A shell's centre is the mean energy of the middle 80% of its filled states, over all its element's atoms, and its marks are the means around their 10% and 90% points. Its count includes its share of the bonds, so a formally empty shell has one too.", "What a shell has below the lowest energy that is counted, as in the 2s bands of N, O and F, is left out, so its count can be short.", "In our tests against measurement (in arXiv:1505.05245 and arXiv:2007.11150), r²SCAN put the d states of Zn and Cd 1.6 to 3.2 eV too high.", "Energies are from the valence-band top, and states are counted down to −12 eV, or −17 for Tl 6s and Cd 4d. A shell may have gaps between its marks, so its centre is a mean and needn't be a level. Weight in a distant band can pull a mark far out, and the centre too.", "The shares of the highest filled and the lowest empty state are means over any states that are degenerate with them. Those within 0.3 eV can differ, since a flatter band nearby can outweigh that state.", "The rest of the states lies in shells that aren't named, such as most elements' outer s, or in no orbital, as between the atoms. Most metals' empty p shells aren't projected on, so their neighbours' counts and shares take in part of that weight.", "These states are calculated without spin–orbit coupling, which would split Tl 6p.", "The remaining notes are on the crystal's structure and ground state.", "The gap in r²SCAN is typically 20 to 30% too narrow, by our tests.", "With spin–orbit coupling a gap in r²SCAN is usually too narrow, so it needn't be nearer the real one than the gap without."], "values": {"filled_shells": {"Tl 6s": {"electrons_per_atom": 1.9, "centre_eV": -2.33, "lower_mark_eV": -5.0, "upper_mark_eV": -0.3}, "Tl 6p": {"electrons_per_atom": 0.5, "centre_eV": -3.16, "lower_mark_eV": -6.0, "upper_mark_eV": -0.9}, "Cd 4d": {"electrons_per_atom": 10.0, "centre_eV": -6.14, "lower_mark_eV": -7.1, "upper_mark_eV": -4.0}, "P 3p": {"electrons_per_atom": 1.1, "centre_eV": -5.36, "lower_mark_eV": -9.1, "upper_mark_eV": -2.6}, "O 2p": {"electrons_per_atom": 5.0, "centre_eV": -2.89, "lower_mark_eV": -6.8, "upper_mark_eV": -0.6}}, "shares_within_0.3_eV_of_the_valence_band_top_percent": {"O 2p": 64, "Tl 6s": 32, "Tl 6p": 2, "Cd 4d": 1, "P 3p": 1, "the rest": 2}, "shares_within_0.3_eV_of_the_conduction_band_bottom_percent": {"Tl 6p": 63, "O 2p": 9, "P 3p": 1, "Tl 6s": 1, "the rest": 25}, "shares_of_the_highest_filled_state_percent": {"O 2p": 61, "Tl 6s": 34, "Tl 6p": 2, "P 3p": 1, "Cd 4d": 1, "the rest": 2}, "shares_of_the_lowest_empty_state_percent": {"Tl 6p": 64, "O 2p": 9, "Tl 6s": 2, "P 3p": 2, "the rest": 24}}, "structure": {"cell": {"a": 10.037, "b": 5.699, "c": 12.817, "beta": 106.27}, "sites": [["Tl", "8f", 0.1469, 0.2192, 0.6659], ["Cd", "4c", 0.25, 0.25, 0], ["P", "8f", 0.033, 0.2832, 0.3724], ["O", "4e", 0, 0.1755, 0.25], ["O", "8f", 0.1088, 0.4852, 0.871], ["O", "8f", 0.109, 0.3203, 0.1087], ["O", "8f", 0.1188, 0.0926, 0.4421]], "relaxed_in": "r²SCAN", "starting_structure": "a guess, made by putting other elements into another crystal's structure, and relaxing or resizing it with learned potentials"}, "ground_state": {"method": "r²SCAN", "program": "our DFT code", "energy_above_hull_meV_per_atom": 0, "magnetic_order": "none"}, "run_times": {"this_property": ["Our DFT code, r²SCAN single point with density of states (24 atoms, 6×6×6 k-mesh, 12×12×12 k-mesh for the density of states): 2.5 min on 16 vCPUs (Intel Xeon)."]}}